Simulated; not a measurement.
{"formula": "PbNi(SO4)2", "space_group": "C2/m", "property": "band gap", "method": {"name": "HSE06, without phonons or spin–orbit coupling, but for the values that name the coupling", "program": "dft", "known_error": "In our tests on 44 magnetic insulators of 3d metals, HSE06 missed the measured gap, mostly an edge of absorption, by 0.7 eV on average, and was usually too wide."}, "notes": ["Whether the gap is direct is judged in the zone of the magnetic cell, which is twice as large as the crystal's primitive cell and folds its bands.", "Excitations within a partly filled d shell can absorb light far below this gap.", "That is with the moments along c, and is only an estimate, since a magnet's band edges may be other states in the two methods.", "The remaining notes are on the crystal's structure and ground state.", "r²SCAN+U can choose the wrong magnetic order, or give one to a crystal that really has none."], "structure": {"cell": {"a": 8.098, "b": 5.214, "c": 7.424, "beta": 94.11}, "sites": [["Pb", "2a", 0, 0, 0], ["Ni", "2c", 0, 0, 0.5], ["S", "4i", 0.3704, 0, 0.7145], ["O", "4i", 0.245, 0, 0.5648], ["O", "4i", 0.3049, 0, 0.8959], ["O", "8j", 0.0226, 0.2673, 0.2961]], "relaxed_in": "r²SCAN+U (U = 2.4 eV on Ni)", "starting_structure": "a calculated one from the Alexandria database"}, "values": {"band_gap_eV": 5.55, "gap_type": "indirect", "least_direct_gap_eV": 5.68, "band_gap_with_spin_orbit_eV": 5.34, "sizes_of_the_largest_moments_within_atomic_spheres_μB": {"Ni": 1.75}}, "ground_state": {"method": "r²SCAN+U", "program": "dft", "energy_above_hull_meV_per_atom": 7, "band_gap_eV": 4.35, "band_gap_with_spin_orbit_eV": 4.14, "magnetic_order": "antiferromagnetic"}, "notes_on_the_results": {"notes": ["The gap with spin–orbit coupling is HSE06's, less the 0.21 eV that the coupling takes from the gap in r²SCAN+U on this structure."]}, "run_times": {"this_property": ["HSE06 single point with band energies (24 atoms, 16 k-points, bands at 2 k-points, spin-polarised): 47 s on 16 vCPUs (AMD EPYC)."]}}